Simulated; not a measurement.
{"what": "The passage of one Co atom through monolayer 1T-SnS₂ with two S vacancies, one in each face and as close as they can be.", "series": ["Metals through monolayer 1T-SnS₂ with two S vacancies, one in each face and as close as they can be (the metal changes)", "Co through openings in monolayer 1T-SnS₂ (the opening changes)", "Co through sheets with two chalcogen vacancies, one in each face and as close as they can be (the sheet changes)"], "method": "Plane-wave PAW DFT in our DFT code, with a smooth cutoff about 510 eV, Gaussian smearing of 0.01 eV, a dipole correction and a search for lower electronic states at each minimum and top. Structures, and every value that names no other method, are from r²SCAN+rVV10 on Γ alone, at its own lattice constant. The values of HSE06+rVV10, rev-vdW-DF2, RPBE are single points at those structures, and not their own minima or saddles. HSE06's rVV10 has our DFT code's own fitted damping. RPBE has no dispersion. Each value under energies includes the change that r²SCAN+rVV10 gave on a Γ-centred 3×3 k-mesh. The periodic cell is neutral, with one guest, and the sheet free-standing, with no substrate, metal film or field. Energies are static, with no zero-point or thermal terms, and with collinear spin and no spin–orbit coupling.", "search": "The learned potential PET-MAD-S 1.6 proposed the structures: it dropped the atom on up to ten spots of each face (or of one, where they're alike) and put it at 16 random places in the sheet, all within 3.4 Å of the defect's middle, and relaxed 15 ways through, of which 3 had their minima relaxed in DFT. The minima and tops given here were then relaxed in r²SCAN+rVV10, with every atom free and the cell fixed, the tops by a climbing elastic band. The atom was also dropped into the widest channel in r²SCAN+rVV10 itself. The path is the lowest over all those hops, which may be joined through copies by symmetry. Hops that looked far lower than the highest weren't climbed. No path was tried on which the atom stays behind in place of one of the sheet's, so a lower route may exist. The landings and the path were chosen on the coarser k-mesh. In choosing the deepest minimum, one more within 0.15 eV of the lowest was also compared on the finer one.", "lab_check": "The barriers are unchecked, as we found no measured one for a metal's passage through a known opening. Against related measurements, mostly on supported sheets or bulk crystals, r²SCAN+rVV10 missed two of our marks. Taking a top under the free atom's energy plus 0.3 eV as passable, it gave 4 of 5 reported outcomes (3 of them inferred with DFT's help), but not the only one that was blocked, Au at bilayer silica. For K on graphene it gave a binding 46% (0.46 eV) stronger, and a height just over 7% lower, than those on graphite, against marks of 25% and 7%. It met our marks on 6 bond lengths in graphene's holes (1.2% off on average; 4 are EXAFS fits of N-doped carbon powders) and on adatoms' sites and magnetism (5 of 6 right, but not Co's site).", "known_errors": "The search can miss a lower path or minimum. A second one, with other random starts and twice the effort, moved 5 of 58 random cases' barriers by over 0.1 eV: one down by 0.4 eV (53%), and four up by 8 to 14%. Another learned potential led DFT to a barrier over 0.1 eV lower in 2 of 27 (by 4 to 5%), and to such a deeper minimum in 1 of 28 (by 7% of its binding). Cells about twice as large moved 10 barriers by 0.05 eV on average (1.5% of their mean, but 45% of the smallest), and their binding energies by up to 7%, though the cases that depend most on the k-mesh weren't among them. In 4 cases VASP, on the same structures, differed by up to 0.02 eV in the barrier (at most 8%) and up to 0.13 eV in the binding energy (29% of that one).", "definitions": "A minimum counts if the guest has pulled none of the sheet's atoms from its place and lies within 4.2 Å of the defect's axis, or else only where no other was found. A landing is the lowest such one that an atom dropped from that side relaxed into, which can lie within the sheet, or at which the proposed paths stopped at over 2.0 Å from the middle on that side, if the way from there has the same top. A barrier is the path's top over that landing, so it leaves out the energy to get away again afterwards. The binding energy is the free atom's and the empty sheet's, less that of the deepest minimum that counts, which needn't lie on the path. A height is over the sheet's middle plane, as that lies about the atom. The solid metal is hcp Co. An atom is out of its place if it has lost over half of its bonds or, except at a landing, if the guest has taken its site. Such exchanges weren't searched for, and can lie much deeper.", "empty_sheet": {"cell": "Sn16S30", "unstrained_lattice_constant_A": 3.655, "faces_are_alike": true, "widest_straight_channel_radius_to_the_nuclei_A": 2.09, "cell_moment_muB": {"r²SCAN+rVV10": 0.0, "HSE06+rVV10": 0.0, "rev-vdW-DF2": 0.0, "RPBE": 0.0}, "highest_filled_and_lowest_empty_level_from_the_upper_vacuum_eV": {"r²SCAN+rVV10": [-6.17, -5.03], "HSE06+rVV10": [-6.42, -4.85]}, "about": "This is the lowest form that was found from starts near the plain cut. One whose atoms have hopped to other sites could be lower.", "largest_move_as_the_opening_relaxed_A": 0.64}, "free_atom_moment_muB": {"r²SCAN+rVV10": 3.0, "HSE06+rVV10": 3.0, "rev-vdW-DF2": 3.0, "RPBE": 3.0}, "energies": {"barrier_from_above_eV": {"r²SCAN+rVV10": 1.56, "HSE06+rVV10": 1.25, "rev-vdW-DF2": 1.79, "RPBE": 1.64}, "binding_energy_eV": {"r²SCAN+rVV10": 4.48, "HSE06+rVV10": 3.44, "rev-vdW-DF2": 4.78, "RPBE": 3.89}, "top_over_the_free_atom_eV": {"r²SCAN+rVV10": -2.92, "HSE06+rVV10": -2.18, "rev-vdW-DF2": -2.99, "RPBE": -2.25}, "deepest_minimum_over_the_solid_metal_eV": {"r²SCAN+rVV10": 0.42}, "top_over_the_solid_metal_eV": {"r²SCAN+rVV10": 1.98}, "deepest_minimum_over_an_adatom_on_the_perfect_sheet_eV": {"r²SCAN+rVV10": -0.5, "HSE06+rVV10": -0.51, "rev-vdW-DF2": -0.3, "RPBE": -0.25}, "top_over_an_adatom_on_the_perfect_sheet_eV": {"r²SCAN+rVV10": 1.06, "HSE06+rVV10": 0.74, "rev-vdW-DF2": 1.49, "RPBE": 1.39}}, "agreement": {"barrier_from_above": "The 4 functionals span 0.54 eV (35% of r²SCAN+rVV10's value), and agree on the sign.", "binding_energy": "The 4 functionals span 1.34 eV (30% of r²SCAN+rVV10's value), and agree on the sign.", "top_over_the_free_atom": "The 4 functionals span 0.81 eV (28% of r²SCAN+rVV10's value), and agree on the sign."}, "rates": {"about": "log₁₀ of the passages a second of an atom at the upper landing, by Arrhenius's law with an assumed, and not calculated, attempt frequency of 10¹³ per second. It leaves out getting away on the far side, and the atom's leaving by easier ways.", "at_100_C": {"r²SCAN+rVV10": -8.1, "HSE06+rVV10": -3.9, "rev-vdW-DF2": -11.2, "RPBE": -9.1, "spread_in_decades": 7.3}, "at_400_C": {"r²SCAN+rVV10": 1.3, "HSE06+rVV10": 3.6, "rev-vdW-DF2": -0.4, "RPBE": 0.7, "spread_in_decades": 4.0}}, "landing_from_above": {"height_A": 0.85, "nearest_neighbours_A": {"S": [2.25, 2.25], "Sn": [2.43, 2.43, 2.43]}, "guest_hirshfeld_moment_muB": 0.93, "guest_bader_charge_e": 0.19, "sheet_bonds_opened": ["S–Sn from 2.44 to 3.09 Å", "S–Sn from 2.51 to 3.09 Å"], "largest_move_of_a_sheet_atom_A": 1.14, "cell_moment_muB": {"r²SCAN+rVV10": 1.0, "HSE06+rVV10": 1.0, "rev-vdW-DF2": 1.0, "RPBE": 1.0}, "highest_filled_and_lowest_empty_level_from_the_upper_vacuum_eV": {"r²SCAN+rVV10": [-5.78, -5.16], "HSE06+rVV10": [-6.11, -4.96]}}, "top_of_the_path": {"height_A": 0.01, "nearest_neighbours_A": {"S": [2.21], "Sn": [2.4, 2.42, 2.54]}, "guest_hirshfeld_moment_muB": 1.38, "guest_bader_charge_e": 0.19, "sheet_bonds_opened": ["S–Sn from 2.74 to 3.42 Å", "S–Sn from 2.54 to 3.15 Å"], "sheet_bonds_made": ["S–Sn from 2.97 to 2.50 Å"], "largest_move_of_a_sheet_atom_A": 1.61, "cell_moment_muB": {"r²SCAN+rVV10": 1.0, "HSE06+rVV10": 1.0, "rev-vdW-DF2": 1.0, "RPBE": 1.0}, "highest_filled_and_lowest_empty_level_from_the_upper_vacuum_eV": {"r²SCAN+rVV10": [-5.62, -5.16], "HSE06+rVV10": [-5.99, -4.99]}, "energy_of_bending_the_sheet_alone_eV": 1.44}, "path": {"about": "From above to below, in r²SCAN+rVV10, without the finer mesh. Energies count from the landing from above, and the images' include the smearing's entropy.", "steps": [{"minimum_eV": 0.0, "height_A": 0.85, "nearest_neighbours_A": {"S": [2.25, 2.25], "Sn": [2.43, 2.43, 2.43]}}, {"hop": "climbed", "top_eV": 1.66, "images_height_A": [0.85, 0.86, 0.85, 0.01, -0.71, -1.2, -2.05, -1.98, -2.01], "images_eV": [0.0, 0.36, 0.94, 1.66, 1.61, 1.27, 0.76, 0.84, 0.74], "images_cell_moment_muB": [1.0, 1.0, 1.0, 1.0, 1.0, 1.0, 1.0, 1.0, 1.0], "its_dips_relaxed": [{"minimum_eV": 0.74, "height_A": -2.01, "nearest_neighbours_A": {"S": [2.13, 2.15], "Sn": [2.42]}}]}, {"minimum_eV": 0.74, "height_A": -2.01, "nearest_neighbours_A": {"S": [2.13, 2.15], "Sn": [2.42]}}, {"hop": "climbed", "top_eV": 1.62, "images_height_A": [-2.01, -1.98, -2.03, -1.84, -1.6, -1.52, -1.18, -0.78, -0.86], "images_eV": [0.74, 0.81, 0.92, 1.25, 1.62, 0.93, 1.13, 0.35, 0.0], "images_cell_moment_muB": [1.0, 1.0, 1.0, 1.0, 1.0, 1.0, 3.0, 1.0, 1.0], "its_dips_relaxed": [{"minimum_eV": 0.8, "height_A": -0.86, "nearest_neighbours_A": {"S": [2.27, 2.3], "Sn": [2.53, 2.75]}}]}, {"minimum_eV": 0.0, "height_A": -0.85, "nearest_neighbours_A": {"S": [2.25, 2.25], "Sn": [2.43, 2.43, 2.43]}}], "crosses_this_far_from_the_axis_A": 1.4, "higher_paths_tops_eV": [1.87, 1.91]}, "structures": {"about": "Cartesian positions in Å, from r²SCAN+rVV10, of the guest and of 24 of the sheet's atoms about its way.", "cell": [[14.62, 0.0, 0.0], [-7.31, 12.662, 0.0], [0.0, 0.0, 17.0]], "empty": ["Sn -0.93 1.43 -0.62", "Sn -2.73 4.71 -0.12", "S -0.83 3.43 1.08", "S -2.94 2.68 -1.66", "Sn 2.73 -4.71 0.12", "Sn 0.93 -1.43 0.62", "S 2.94 -2.68 1.66", "S 0.83 -3.43 -1.08", "Sn 2.96 1.70 -0.58", "S 4.48 0.63 1.28", "S 2.75 -0.53 -1.54", "Sn 0.91 4.70 -0.26", "S 2.71 3.53 1.17", "S 1.10 2.77 -1.89", "Sn 4.54 -1.55 -0.04", "S -4.83 -2.78 1.72", "Sn -4.54 1.55 0.04", "S -2.75 0.53 1.54", "S -4.48 -0.63 -1.28", "Sn -0.91 -4.70 0.26", "S 0.95 -5.84 1.61", "Sn -2.96 -1.70 0.58", "S -1.10 -2.77 1.89", "S -2.71 -3.53 -1.17"], "landing_from_above": ["Co -1.13 -0.65 0.86", "Sn -0.89 1.62 0.04", "Sn -2.75 4.74 0.08", "S -0.85 3.67 1.50", "S -2.69 2.59 -1.37", "Sn 2.73 -4.75 0.08", "Sn 0.96 -1.58 0.04", "S 2.75 -2.57 1.50", "S 0.90 -3.62 -1.37", "Sn 2.96 1.71 -0.35", "S 4.48 0.59 1.36", "S 2.71 -0.49 -1.52", "Sn 0.92 4.75 -0.01", "S 2.75 3.58 1.36", "S 0.93 2.59 -1.52", "Sn 4.58 -1.58 -0.01", "S -4.49 -2.59 1.22", "Sn -4.49 1.51 0.18", "S -2.89 0.40 1.77", "S -4.75 -0.41 -1.62", "Sn -0.94 -4.65 0.17", "S 0.93 -5.78 1.57", "Sn -2.85 -1.64 -0.55", "S -1.10 -2.71 1.77", "S -2.73 -3.91 -1.62"], "top_of_the_path": ["Co -0.85 -1.05 0.16", "Sn -1.11 1.44 0.54", "Sn -2.74 4.70 0.12", "S -0.85 3.69 1.63", "S -2.75 2.46 -1.10", "Sn 2.79 -4.80 -0.23", "Sn 1.23 -1.63 -0.94", "S 2.69 -2.53 0.97", "S 0.99 -3.95 -1.83", "Sn 2.95 1.68 -0.59", "S 4.33 0.52 1.12", "S 3.11 -0.45 -2.09", "Sn 0.95 4.66 -0.03", "S 2.82 3.55 1.26", "S 0.83 2.48 -1.43", "Sn 4.65 -1.64 -0.33", "S -4.84 -2.79 1.83", "Sn -4.71 1.65 0.41", "S -3.23 0.81 2.24", "S -4.51 -0.48 -0.99", "Sn -0.91 -4.61 -0.01", "S 0.97 -5.70 1.35", "Sn -3.09 -1.38 0.97", "S -0.75 -2.70 1.63", "S -2.76 -3.56 -1.29"]}, "run_times": ["relaxation with r²SCAN+rVV10 in our DFT code (3 atoms): 7 s on 8 vCPUs (AMD EPYC).", "starting structures, relaxed by the learned potential PET-MAD-S 1.6 (46 atoms): 40 s on 4 vCPUs (AMD EPYC).", "r²SCAN+rVV10 relaxations in our DFT code, with searches for lower electronic states, 33 runs (46 to 47 atoms): 23 to 488 s each on 16 vCPUs (AMD EPYC, Intel Xeon).", "a search for resting places and paths, by the learned potential PET-MAD-S 1.6 (47 atoms): 1,076 s on 8 vCPUs (AMD EPYC).", "r²SCAN+rVV10 climbing elastic band in our DFT code, with a search for lower electronic states at its top, 8 runs (47 atoms): 991 to 1,935 s each on 16 vCPUs (AMD EPYC, Intel Xeon).", "single points in our DFT code, with searches for lower electronic states, by r²SCAN+rVV10, rev-vdW-DF2, RPBE, 5 runs (1 to 47 atoms): 174 to 551 s each on 16 vCPUs (AMD EPYC).", "HSE06+rVV10 single point in our DFT code, started from r²SCAN+rVV10's, with searches for lower electronic states, 3 runs (1 to 47 atoms): 27 to 36 s each on one H200.", "single points in our DFT code, with searches for lower electronic states, by r²SCAN+rVV10 (46 atoms): 53 s on 16 vCPUs (AMD EPYC).", "HSE06+rVV10 single point in our DFT code, started from r²SCAN+rVV10's, with searches for lower electronic states (46 atoms): 409 s on 16 vCPUs (AMD EPYC).", "r²SCAN+rVV10 relaxation of the solid metal in our DFT code (2 atoms): 12 s on 8 vCPUs (AMD EPYC)."]}